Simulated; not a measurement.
{"formula": "Ag4Au4Ga", "space_group": "I4/mmm", "property": "relaxed structure and formation energy", "method": {"name": "r²SCAN", "program": "dft", "known_error": "On alloys and other crystals with few anions or none in our tests, it missed measured formation enthalpies by 0.05 eV per atom and volumes by 1.5% on average. Its competing phases and elements may have used any of our builds. Put on one zero, their energies agreed within 0.13 meV per atom in nine of ten, but about one magnetic run in fifty ended in another state."}, "notes": ["A learned potential took the relaxation's first steps, and DFT finished it. No distortion of lower symmetry was looked for, except any that an order of spins or orbitals brings, so the crystal may be unstable against one.", "The values with spin–orbit coupling rest on a further run, with no atom moved. All the others leave it out.", "The hull is built from a list of measured and predicted phases of these elements, in the same method. Most of those were relaxed by a learned potential and then loosely by DFT, which in a few left the potential's cell as it was.", "In our tests the cohesive energies of 22 transition metals missed by 0.4 eV per atom on average, and a compound carries its elements' errors in proportion.", "The states at the Fermi level are averaged over about 0.1 eV.", "The formation energy is relative to fcc Ag, fcc Au and α-Ga.", "Our list of phases has no other structure of this formula, so none was compared."], "values": {"formation_energy_eV_per_atom": -0.058, "energy_above_hull_meV_per_atom": 48, "cohesive_energy_eV_per_atom": 3.17, "band_gap_eV": 0.0, "states_at_fermi_level_per_eV_per_atom": 0.25, "unenhanced_sommerfeld_coefficient_mJ_per_K2_per_mol_of_atoms": 0.59, "density_g_per_cm3": 13.83, "volume_Å3_per_atom": 17.2, "magnetic_order": "none", "formation_energy_with_spin_orbit_eV_per_atom": -0.056, "band_gap_with_spin_orbit_eV": 0.0, "states_at_fermi_level_with_spin_orbit_per_eV_per_atom": 0.27, "dimensions_of_bonding": 3, "is_polar": false, "nearest_neighbours_Å": {"Au–Ga": 2.81, "Ag–Ag": 2.83}, "neighbours": {"Ag": "4 Ag (2 at 2.83 and 2 at 2.95 Å), 6 Au (2 at 2.88 and 4 at 2.89 Å) and 2 Ga at 2.90 Å [cuboctahedron]", "Au": "1 Ga at 2.81 Å, 6 Ag (2 at 2.88 and 4 at 2.89 Å) and 5 Au at 2.96 Å [cuboctahedron]", "Ga": "4 Au at 2.81 Å and 8 Ag at 2.90 Å [cuboctahedron]"}, "lowest_mixture_of_other_formulas": [{"formula": "Ag4Au3", "space_group": "Immm", "share_of_atoms": 0.778, "formation_energy_eV_per_atom": -0.074, "structure_is_from": "Alexandria"}, {"formula": "AuGa", "space_group": "Pnma", "share_of_atoms": 0.222, "formation_energy_eV_per_atom": -0.219, "structure_is_from": "the Materials Project"}], "energy_above_that_mixture_meV_per_atom": 48}, "structure": {"cell": {"a": 8.594, "c": 4.192}, "sites": [["Ag", "8h", 0.3352, 0.3352, 0], ["Au", "8i", 0.3275, 0, 0], ["Ga", "2a", 0, 0, 0]], "relaxed_in": "r²SCAN", "before_relaxation": {"source": "a calculated one from the Alexandria database", "space_group": "I4/mmm", "cell": {"a": 8.665, "c": 4.261}, "sites": [["Ag", "8h", 0.3348, 0.3348, 0], ["Au", "8i", 0.3285, 0, 0], ["Ga", "2a", 0, 0, 0]]}}, "notes_on_the_results": {"notes": ["No lower state came from starting with parallel spins."]}, "run_times": {"relaxation_and_ground_state": ["The learned potential PET-MAD, first guess at the structure, which DFT may not use (9 atoms): 14 s on 4 vCPUs (AMD EPYC).", "r²SCAN single point, 5 runs (9 atoms): from 9 s (192 k-points, light settings) to 18 s (648 k-points) on 4 vCPUs (AMD EPYC), summing to 61 s.", "r²SCAN relaxation, 2 runs (9 atoms): 10 s (320 k-points, 4 steps) and 17 s (648 k-points, 7 steps) on 16 vCPUs (AMD EPYC).", "r²SCAN single point with band energies (9 atoms, 320 k-points, bands at 134 k-points): 6 s on 16 vCPUs (AMD EPYC).", "r²SCAN single point with density of states (9 atoms, 192 k-points, 1,536-point k-mesh for the density of states): 20 s on 4 vCPUs (AMD EPYC).", "r²SCAN+SOC single point with density of states (9 atoms, 192 k-points, 1,536-point k-mesh for the density of states): 29 s on 16 vCPUs (AMD EPYC).", "Together these used 23 vCPU-minutes."]}}